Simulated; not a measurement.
{"formula": "GdMg2MnH8", "space_group": "P-3m1", "property": "orbital make-up of the electronic states", "method": {"name": "r²SCAN, with Löwdin's projections of the states", "program": "our DFT code", "known_error": "In our tests on 61 crystals, our DFT code and VASP agreed within 0.05 eV on a centre and 1 point on a share nine times in ten, but another choice of orbitals often changes a share by 10 to 60% of itself, and typically moves a centre by 0.1 eV, or by 0.3 for an early metal's d and 0.7 for a metal's p."}, "notes": ["Our DFT code projects the states on free atoms' orbitals, made orthogonal by Löwdin's method, and our own script averages over energy, so counts and shares are approximate.", "A shell's centre is the mean energy of the middle 80% of its filled states, over all its element's atoms, and its marks are the means around their 10% and 90% points. Its count includes its share of the bonds, so a formally empty shell has one too.", "r²SCAN puts Gd's filled 4f states about 3 eV too high, and its empty ones too low.", "Energies are from the valence-band top, and states are counted down to −12 eV, or −17 for Gd 5d. A shell may have gaps between its marks, so its centre is a mean and needn't be a level. Weight in a distant band can pull a mark far out, and the centre too.", "The shares of the highest filled and the lowest empty state are means over any states that are degenerate with them. Those within 0.3 eV can differ, since a flatter band nearby can outweigh that state.", "The rest of the states lies in shells that aren't named, such as most elements' outer s, or in no orbital, as between the atoms. Most metals' empty p shells aren't projected on, so their neighbours' counts and shares take in part of that weight.", "The d shell of Gd is wide enough to take in part of the neighbours' states, so its weight in the filled states can be too high.", "These states are calculated without spin–orbit coupling, which would split Gd 4f.", "The remaining notes are on the crystal's structure and ground state.", "r²SCAN can choose the wrong magnetic order, or give one to a crystal that really has none."], "caution": "The crystal's structure or ground state is in some doubt; see the notes after the results.", "values": {"filled_shells": {"Gd 5d": {"electrons_per_atom": 1.9, "centre_eV": -3.88, "lower_mark_eV": -6.1, "upper_mark_eV": -1.1}, "Gd 4f": {"electrons_per_atom": 7.1, "centre_eV": -5.46, "lower_mark_eV": -5.6, "upper_mark_eV": -5.3}, "Mn 3d": {"electrons_per_atom": 6.5, "centre_eV": -1.08, "lower_mark_eV": -4.3, "upper_mark_eV": -0.2}, "H 1s": {"electrons_per_atom": 1.3, "centre_eV": -4.49, "lower_mark_eV": -7.3, "upper_mark_eV": -2.9}}, "shares_within_0.3_eV_of_the_valence_band_top_percent": {"Mn 3d": 90, "Gd 5d": 3, "H 1s": 1, "Gd 4f": 1, "the rest": 5}, "shares_within_0.3_eV_of_the_conduction_band_bottom_percent": {"Gd 5d": 91, "Mn 3d": 4, "H 1s": 1, "the rest": 4}, "shares_of_the_highest_filled_state_percent": {"Mn 3d": 95, "the rest": 4}, "shares_of_the_lowest_empty_state_percent": {"Gd 5d": 95, "the rest": 5}, "other_spins_edge_below_the_valence_band_top_eV": 0.1, "other_spins_edge_above_the_conduction_band_bottom_eV": 0.55, "top_and_bottom_have_opposite_spins": false}, "structure": {"cell": {"a": 4.484, "c": 5.92}, "sites": [["Gd", "1a", 0, 0, 0], ["Mg", "2d", "1/3", "2/3", 0.381], ["Mn", "1b", 0, 0, 0.5], ["H", "2d", "1/3", "2/3", 0.0474], ["H", "6i", 0.1648, 0.8352, 0.6653]], "relaxed_in": "r²SCAN", "starting_structure": "a calculated one from the Alexandria database"}, "ground_state": {"method": "r²SCAN", "program": "our DFT code", "energy_above_hull_meV_per_atom": 8, "magnetic_order": "ferromagnetic", "kind_of_order_is_decided_in_this_method": false}, "notes_on_the_results": {"notes": ["The remaining notes are on the crystal's structure and ground state.", "The magnetic order is undecided, since the lowest states are too close to rank with confidence.", "The gap depends on the order: in r²SCAN and on the same k-points, another state, with opposed spins and no net moment, has a gap that is 0.27 eV wider.", "At its size, the gap in r²SCAN is typically 20 to 40% too narrow, by our tests, and can be under half the real one."]}, "run_times": {"this_property": ["Our DFT code, r²SCAN single point with density of states (12 atoms, 320 k-points, 1,960-point k-mesh for the density of states, spin-polarised): 13 s on 16 vCPUs (AMD EPYC)."]}}